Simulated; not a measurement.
{"formula": "TiIr", "space_group": "Cmcm", "property": "plasma frequency and Fermi velocity", "method": {"name": "r²SCAN", "program": "The DFT code and BoltzTraP2 26.3.1", "known_error": "In our tests on 28 metals, its plasma frequencies missed the measured ones by 13% in the median and were mostly too high, most of all in the magnets Fe and FeSn, at 1.7 and 2.6 times the measured."}, "notes": ["BoltzTraP2 interpolated the bands from 763 irreducible k-points. The sums over the Fermi surface are at 300 K, without spin–orbit coupling. The plasma frequency is Drude's, unscreened. All electrons are taken to have one mean free path λ, which isn't calculated. Correlations that make electrons heavier are left out."], "values": {"plasma_frequency_eV": 2.15, "rms_fermi_velocity_1e5_m_per_s": 3.14, "resistivity_times_mean_free_path_1e-16_ohm_m2": 34.9, "lowest_plasma_frequency_eV": 0.84, "highest_plasma_frequency_eV": 2.85, "resistivity_times_mean_free_path_along_best_axis_1e-16_ohm_m2": 19.6, "resistivity_times_mean_free_path_along_worst_axis_1e-16_ohm_m2": 198}, "structure": {"cell": {"a": 3.008, "b": 18.898, "c": 4.302}, "sites": [["Ti", "4c", 0, 0.0596, 0.25], ["Ti", "4c", 0, 0.8028, 0.25], ["Ir", "4c", 0, 0.4428, 0.25], ["Ir", "4c", 0, 0.6687, 0.25]], "relaxed_in": "r²SCAN", "starting_structure": "a guess, made by putting other elements into another crystal's structure, and relaxing or resizing it with learned potentials"}, "ground_state": {"method": "r²SCAN", "program": "dft", "energy_above_hull_meV_per_atom": 9, "magnetic_order": "none"}, "notes_on_the_results": {"notes": ["The plasma frequency is 2.85 eV along a, 2.25 along c and 0.84 along b, with a root mean square of 2.15. On their own k-mesh, these sums have 0.28 states per eV and atom at the Fermi level.", "The resistivity times λ is 19.6 × 10⁻¹⁶ Ω m² along a, 33.4 along c and 198 along b, with a harmonic mean of 34.9.", "The remaining notes are on the crystal's structure and ground state.", "The crystal lies 9 meV per atom above another structure of this formula, one from OQMD in space group Cmmm."]}, "run_times": {"this_property": ["r²SCAN single point with band energies (8 atoms, 450 k-points, bands at 125 k-points): 29 s on 4 vCPUs (Intel Xeon).", "r²SCAN single point with band energies, 4 runs (8 atoms, 450 k-points): from 9 s (bands at 320 k-points) to 19 s (bands at 330 k-points) on 16 vCPUs (Intel Xeon), summing to 54 s.", "BoltzTraP2, band interpolation and Boltzmann transport, 3 runs (8 atoms, 10 bands): from 6 s (125 irreducible k-points) to 7 s (330 irreducible k-points) on 4 vCPUs (AMD EPYC), summing to 19 s.", "Together these used 18 vCPU-minutes."]}}